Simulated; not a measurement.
{"formula": "TlCu3Se2", "space_group": "C2/m", "property": "spin–orbit splittings at the band edges", "method": {"name": "r²SCAN with spin–orbit coupling", "program": "dft", "known_error": "In our tests on 11 semiconductors with no atom heavier than tellurium, r²SCAN's split-off energies were typically 5% under the measured ones (in Carrier and Wei, arXiv:cond-mat/0403409), while its gaps are usually too narrow, and its spin splittings have had only one test against measurement (Sakano et al., arXiv:1205.3005)."}, "notes": ["The bands, and so the gap, were made self-consistent with spin–orbit coupling, with no atom moved.", "The crystal has an inversion, which with time reversal keeps every level twofold, so no band's spins are split.", "Coordinates of k are in the reciprocal axes of the conventional cell.", "The remaining notes are on the crystal's structure and ground state.", "The ground state's two gaps alone don't show whether spin–orbit coupling has inverted the bands.", "r²SCAN puts Cu's and Ag's filled d levels too high, so such a compound's gap is typically 0.6 to 1.1 eV too narrow, and can close.", "With spin–orbit coupling a gap in r²SCAN is usually too narrow, unless the bands are inverted, so it needn't be nearer the real one than the gap without."], "caution": "Some of these results are doubtful; see the notes after them.", "values": {"r²SCAN_gap_without_the_coupling_eV": 0.28, "r²SCAN_gap_with_the_coupling_eV": 0.16, "valence_top_at": "zone-boundary point k = (0, 0, 0.5)", "conduction_bottom_at": "near k = (0.01, 0.39, −0.01)", "valence_spin_splitting_meV": 0, "valence_spin_splitting_coefficient_α_eV_Å": 0, "conduction_spin_splitting_meV": 0, "conduction_spin_splitting_coefficient_α_eV_Å": 0}, "structure": {"cell": {"a": 14.901, "b": 3.908, "c": 8.649, "beta": 110.33}, "sites": [["Tl", "4i", 0.1386, 0, 0.0481], ["Cu", "4i", 0.057, 0, 0.4111], ["Cu", "4i", 0.3127, 0, 0.5472], ["Cu", "4i", 0.4195, 0, 0.3754], ["Se", "4i", 0.1925, 0, 0.674], ["Se", "4i", 0.4732, 0, 0.774]], "relaxed_in": "r²SCAN", "starting_structure": "a calculated one from the Materials Project"}, "ground_state": {"method": "r²SCAN", "program": "dft", "energy_above_hull_meV_per_atom": 20, "magnetic_order": "none"}, "notes_on_the_results": {"notes": ["In so narrow a gap the coupling may have inverted the bands, which this calculation doesn't check.", "Without the coupling, neither edge is a threefold level that lies clear of the other bands, so no split-off energy is given."]}, "run_times": {"this_property": ["r²SCAN+SOC single point with band energies (12 atoms, 80 k-points, with a search for the band edges over many further k-points): 31 s on 16 vCPUs (AMD EPYC)."]}}